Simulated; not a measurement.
{"formula": "Mn2CrVTe6", "space_group": "R3", "property": "magnetic moments under pressure", "method": {"name": "r²SCAN+rVV10, from cells of slightly less and more volume with the shape and atoms relaxed, at 0 K", "program": "dft", "known_error": "In our tests of r²SCAN on three strongly magnetic metals, the net moment's fall with pressure was within 12% of the measured one in two of them, but three times too small in YFe₂, and in 29 crystals whose d ln m/d ln V was 1 or more, another meta-GGA found no magnetic order in half, and typically differed by a factor of two in the rest."}, "notes": ["The values leave out spin–orbit coupling.", "The remaining notes are on the crystal's structure and ground state.", "r²SCAN+rVV10 can give a metal moments that are too large, or that the real one lacks, and can choose the wrong order."], "structure": {"cell": {"a": 7.004, "c": 17.989}, "sites": [["Mn", "3a", 0, 0, 0], ["Mn", "3a", 0, 0, 0.4996], ["Cr", "3a", 0, 0, 0.1825], ["V", "3a", 0, 0, 0.6811], ["Te", "9b", -0.0004, 0.32, 0.0915], ["Te", "9b", -0.0004, 0.6779, 0.5912]], "relaxed_in": "r²SCAN+rVV10", "starting_structure": "a calculated one from the Alexandria database"}, "values": {"log_moment_slope_with_log_volume": 0.58, "hydrostatic_bulk_modulus_GPa": 58.0}, "ground_state": {"method": "r²SCAN+rVV10", "program": "dft", "energy_above_hull_meV_per_atom": 40, "magnetic_order": "ferromagnetic"}, "notes_on_the_results": {"notes": ["With 2% less and more volume (steps of 0.02 in ln V), and the shape and atoms relaxed, in the same magnetic order, the pressure changes by +1.21 and −1.11 GPa, which is a bulk modulus of 58.0 GPa. Each 1% of volume changes a by 0.29% and c by 0.42%.", "The integral of the spin density's size, which is 1.62 μB per atom, changes by −1.14% when squeezed and by +1.16% when stretched, so d ln m/d ln V is 0.58. The net moment changes by +0.001 and −0.002 μB per formula unit."]}, "run_times": {"this_property": ["r²SCAN+rVV10 relaxation in a fixed cell, 5 runs (10 atoms, 7×7×7 k-mesh, spin-polarised): from 47 s (3 steps) to 2.7 min (4 steps) on 16 vCPUs, summing to 7.7 min."]}}